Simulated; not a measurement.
{"material": "amorphous SiO₂/largely crystalline HfO₂ with an oxide layer of 75% Ti and 25% Sr", "family": "dipole layers between amorphous silica and largely crystalline hafnia", "design": {"dopant": "Ti", "codopant": "Sr", "share": 25}, "added_cations_1e14_per_cm2": {"Sr": 1.81, "Ti": 5.44}, "method": "Learned potentials made this structure. NEP89 quenched the two films, and PET-MAD relaxed them, and then, with every mass set to 25 u, melted the middle of the stack at 5000 K, held it at 3200 K for 4.5 ps, cooled it to 1400 K in 9 ps and then to 100 K, and relaxed it. r²SCAN at 500 eV (PAW, Γ point, dipole correction) then relaxed it for up to 12 steps, towards 0.12 eV/Å. Atoms tagged 0 stayed where the potentials put them, and those tagged 2 moved as one body. The undoped stacks' and crystalline oxides' values were calculated beforehand in the DFT code, with the same PAW files. A threshold shift is the vacuum step of a blank, which is the same stack with a layer of HfO₂, less this stack's.", "check_against_measurements": "This method missed its check: for six elements, differences between mean shifts were 0.32 V off, where 0.25 was allowed and predicting no change gives 0.44. That supports a large change's direction, and not its size. The other quantities are unchecked. Measured with Sr alone, in other stacks: the most negative of five caps of unknown dose (Kirsch et al., Applied Physics Letters, 2008), whose shifts were 0.25 to 0.6 V in size (Sivasubramani et al., VLSI Symposium 2007). Measured with Ti alone, in other stacks: about +0.25 V for 1 nm of its oxide (Maeng et al., Applied Physics Letters 96, 082905, 2010).", "limits": "There is no silicon channel, gate metal or fixed charge, and the layer was put at the interface by hand. The potentials have no explicit long-range electrostatics. PET-MAD's energies favour large dipoles more than r²SCAN's do, so it probably exaggerates differences between layers. The slab's free faces can set its gap. The melt's height is fixed by an assumed volume for each oxide, which the added thickness mostly repeats.", "note": "This is one small glass. Its step scatters from glass to glass by 0.6 to 1.2 V, depending on the layer, so only the mean of many is a prediction. A state's shares are as the DFT code divides it among the atoms, and another division would give other shares.", "zero_of_the_shifts": "The blank only adds HfO₂ to HfO₂, which should shift nothing, yet its vacuum step lies 0.26 ± 0.05 V from that of the stack with no layer, for an unknown cause. So the zero of these shifts is unsure by about that much, and those from the blank were mostly more negative than the measured ones.", "threshold_shift_of_all_cells_V": {"mean": -0.443, "standard_error": 0.079, "cells": 128, "mean_from_the_stack_with_no_layer": -0.178}, "r2SCAN": {"vacuum_step_hafnia_less_silica_eV": 0.032, "slab_gap_eV": 2.848, "highest_filled_state_shares": {"O": 0.95, "Si": 0.0, "Hf": 0.05, "Sr": 0.0, "Ti": 0.0}, "lowest_empty_state_shares": {"O": 0.23, "Si": 0.03, "Hf": 0.0, "Sr": 0.0, "Ti": 0.74}, "threshold_shift_V": -1.654, "largest_force_left_eV_per_angstrom": 0.11, "dopants": {"Sr": {"effective_coordination_number": 5.93, "oxygen_bond_angstrom": 2.592, "share_of_its_oxygens_on_Si": 0.31, "share_of_its_oxygens_on_Hf": 0.77}, "Ti": {"effective_coordination_number": 4.2, "oxygen_bond_angstrom": 1.851, "share_of_its_oxygens_on_Si": 0.32, "share_of_its_oxygens_on_Hf": 0.68}}, "Si_O_Si_bridges": 41, "oxygens_on_one_Si": 14, "O_O_bonds": 0}, "structure_from_the_learned_potentials": {"cell_angstrom": [10.5, 10.5, 29.0], "elements": "O Si O Si O O O Si Si Si Si O O O O O O O Si O O O O O O O O Si Si O O O Si Si Si Si O O O O O Si O Si Si O O Si O O O Si Si Si O O Si O O O O O O O O O O Si Si O O Si O O O O Hf O Hf O Hf O O O O O O O Hf O O O O Hf O Hf Hf Hf Hf Hf O O O O O O O O Hf Hf O O O O O O O O Hf Hf O O Hf O Hf O O Hf O Hf O Hf O O Hf O Hf O Hf Hf O Hf O O Sr O O O O Sr O O O Ti Ti O O Ti Ti O Ti O Ti O O O", "tags": "1110001101110111100011001101110100101100111100011110000000010000010000011221121111111212211212212211222212111121112221121222222221121121221211221111111111111111111111", "positions_angstrom": [[1.297, 2.039, 17.341], [3.191, 9.4, 16.374], [6.274, 2.874, 9.461], [8.991, 2.382, 6.408], [5.299, 9.043, 7.307], [9.316, 6.219, 5.322], [0.379, 0.242, 14.742], [7.862, 0.976, 11.833], [4.609, 7.704, 7.89], [1.44, 2.094, 11.745], [5.844, 2.882, 12.817], [1.704, 10.059, 9.784], [9.418, 9.768, 7.669], [8.274, 1.316, 10.291], [7.082, 5.401, 9.857], [0.289, 2.958, 10.949], [4.466, 4.991, 9.575], [3.86, 3.095, 8.195], [1.38, 1.75, 6.767], [6.755, 5.609, 5.314], [5.597, 4.009, 11.668], [4.599, 7.806, 9.502], [10.026, 8.776, 5.321], [5.055, 3.831, 6.056], [5.174, 9.547, 13.791], [7.366, 2.319, 12.581], [8.08, 2.36, 7.762], [4.037, 8.109, 10.984], [0.432, 4.571, 10.563], [0.426, 5.266, 12.048], [10.437, 7.407, 7.52], [1.607, 5.799, 14.671], [5.292, 5.45, 5.988], [2.692, 6.386, 6.339], [2.608, 0.829, 9.424], [8.342, 5.941, 8.948], [4.879, 1.535, 12.674], [9.701, 5.332, 9.744], [0.071, 2.704, 6.68], [8.96, 0.892, 5.703], [2.696, 1.82, 10.723], [10.46, 10.342, 13.244], [2.844, 3.468, 15.733], [5.192, 10.442, 12.46], [9.948, 10.167, 6.171], [8.339, 5.241, 7.507], [8.464, 3.611, 5.489], [7.322, 1.705, 9.018], [9.008, 0.324, 12.76], [2.44, 7.768, 11.067], [7.886, 9.125, 19.508], [4.161, 2.634, 6.673], [5.199, 0.071, 7.822], [8.218, 5.172, 5.888], [0.951, 0.298, 6.169], [2.693, 2.35, 6.001], [10.4, 7.28, 5.889], [2.547, 5.174, 7.432], [3.906, 0.121, 8.8], [10.193, 8.431, 10.024], [8.208, 7.57, 8.788], [5.4, 6.366, 7.355], [3.919, 6.022, 5.305], [6.625, 0.3, 8.53], [1.715, 1.569, 8.33], [8.013, 5.765, 16.51], [4.995, 1.237, 6.696], [9.597, 8.398, 8.519], [3.162, 4.442, 8.76], [3.12, 7.67, 7.233], [1.366, 6.71, 5.487], [5.865, 4.324, 10.109], [3.833, 2.748, 18.024], [1.809, 9.726, 23.691], [1.81, 6.229, 23.695], [5.678, 3.624, 14.204], [9.924, 4.635, 19.535], [1.807, 2.726, 23.692], [9.17, 4.09, 16.347], [0.416, 6.387, 20.016], [4.422, 1.122, 19.377], [4.494, 5.779, 15.063], [0.158, 3.198, 15.178], [2.322, 4.188, 19.421], [1.685, 2.774, 13.201], [4.214, 4.479, 21.682], [2.533, 0.506, 19.281], [9.463, 4.484, 21.68], [2.96, 7.977, 23.267], [5.117, 9.766, 20.018], [10.073, 0.136, 17.517], [9.467, 7.976, 21.682], [6.676, 10.376, 11.778], [2.956, 0.977, 23.264], [6.735, 0.979, 21.878], [7.937, 7.751, 16.079], [0.374, 9.727, 22.162], [5.624, 6.228, 22.166], [4.334, 4.351, 19.428], [6.293, 9.309, 18.432], [9.46, 0.983, 21.679], [1.489, 4.479, 21.877], [9.5, 9.731, 23.63], [9.498, 2.731, 23.631], [5.507, 5.958, 19.857], [9.502, 6.228, 23.637], [5.461, 1.69, 15.89], [6.488, 7.469, 17.585], [9.483, 8.013, 19.589], [7.014, 5.668, 18.402], [6.739, 4.48, 21.876], [9.572, 7.995, 17.502], [3.019, 5.552, 17.412], [0.116, 2.696, 19.953], [4.21, 0.978, 21.681], [7.061, 6.228, 23.694], [4.251, 9.729, 23.639], [0.282, 4.556, 17.602], [1.681, 1.83, 15.332], [8.206, 0.979, 23.263], [0.371, 9.557, 19.974], [4.251, 6.226, 23.635], [8.21, 7.978, 23.266], [1.494, 7.978, 21.876], [2.956, 4.476, 23.266], [7.058, 2.73, 23.693], [6.741, 7.977, 21.877], [5.62, 2.73, 22.165], [7.06, 9.727, 23.692], [4.821, 3.578, 16.009], [8.385, 4.053, 18.373], [5.622, 9.727, 22.166], [5.326, 2.772, 20.109], [2.938, 0.286, 15.624], [0.371, 2.729, 22.162], [4.801, 7.236, 12.113], [8.208, 4.479, 23.265], [1.485, 0.978, 21.875], [0.625, 0.941, 19.069], [0.373, 6.229, 22.166], [5.603, 4.454, 17.651], [5.132, 7.556, 14.016], [4.216, 7.984, 21.684], [4.248, 2.728, 23.634], [9.109, 7.05, 12.897], [0.265, 8.823, 12.74], [9.473, 5.17, 14.39], [6.25, 0.897, 18.294], [7.044, 7.366, 14.306], [2.792, 8.446, 19.624], [3.585, 8.109, 15.383], [9.48, 8.534, 15.041], [4.18, 9.701, 11.396], [0.568, 4.547, 13.87], [2.051, 3.772, 17.711], [1.869, 4.564, 9.767], [1.738, 8.776, 16.91], [2.949, 6.3, 15.791], [10.479, 9.274, 16.452], [4.227, 9.419, 17.604], [6.948, 1.102, 16.589], [7.212, 9.724, 16.496], [1.108, 8.978, 11.026], [0.974, 0.541, 12.115], [8.135, 2.405, 16.218], [8.452, 6.234, 19.668]]}, "structure_after_r2SCAN": {"cell_angstrom": [10.5, 10.5, 29.0], "elements": "O Si O Si O O O Si Si Si Si O O O O O O O Si O O O O O O O O Si Si O O O Si Si Si Si O O O O O Si O Si Si O O Si O O O Si Si Si O O Si O O O O O O O O O O Si Si O O Si O O O O Hf O Hf O Hf O O O O O O O Hf O O O O Hf O Hf Hf Hf Hf Hf O O O O O O O O Hf Hf O O O O O O O O Hf Hf O O Hf O Hf O O Hf O Hf O Hf O O Hf O Hf O Hf Hf O Hf O O Sr O O O O Sr O O O Ti Ti O O Ti Ti O Ti O Ti O O O", "tags": "1110001101110111100011001101110100101100111100011110000000010000010000011221121111111212211212212211222212111121112221121222222221121121221211221111111111111111111111", "positions_angstrom": [[1.261, 2.123, 17.231], [3.17, 9.435, 16.235], [6.269, 2.87, 9.437], [8.991, 2.382, 6.408], [5.299, 9.043, 7.307], [9.316, 6.219, 5.322], [0.352, 0.297, 14.642], [7.815, 0.92, 11.785], [4.609, 7.704, 7.89], [1.353, 2.055, 11.685], [5.856, 2.876, 12.794], [1.693, 9.994, 9.7], [9.418, 9.768, 7.669], [8.285, 1.311, 10.272], [7.082, 5.398, 9.842], [0.241, 2.947, 10.865], [4.468, 4.988, 9.567], [3.86, 3.095, 8.195], [1.38, 1.75, 6.767], [6.755, 5.609, 5.314], [5.633, 4.006, 11.644], [4.599, 7.822, 9.491], [10.026, 8.776, 5.321], [5.055, 3.831, 6.056], [5.194, 9.576, 13.729], [7.361, 2.254, 12.574], [8.08, 2.36, 7.762], [4.006, 8.108, 10.963], [0.421, 4.557, 10.52], [0.418, 5.263, 11.983], [10.437, 7.407, 7.52], [1.539, 5.864, 14.578], [5.292, 5.45, 5.988], [2.692, 6.386, 6.339], [2.585, 0.788, 9.413], [8.342, 5.941, 8.948], [4.852, 1.562, 12.635], [9.705, 5.341, 9.706], [0.071, 2.704, 6.68], [8.96, 0.892, 5.703], [2.642, 1.761, 10.718], [10.385, 10.272, 13.2], [2.798, 3.522, 15.584], [5.138, 10.466, 12.403], [9.948, 10.167, 6.171], [8.339, 5.241, 7.507], [8.464, 3.611, 5.489], [7.323, 1.702, 9.014], [8.897, 0.146, 12.701], [2.423, 7.716, 11.021], [7.873, 9.234, 19.32], [4.161, 2.634, 6.673], [5.199, 0.071, 7.822], [8.218, 5.172, 5.888], [0.951, 0.298, 6.169], [2.693, 2.35, 6.001], [10.4, 7.28, 5.889], [2.547, 5.174, 7.432], [3.906, 0.121, 8.8], [10.162, 8.419, 10.033], [8.208, 7.57, 8.788], [5.4, 6.366, 7.355], [3.919, 6.022, 5.305], [6.625, 0.3, 8.53], [1.715, 1.569, 8.33], [8.021, 5.865, 16.384], [4.995, 1.237, 6.696], [9.597, 8.398, 8.519], [3.162, 4.442, 8.76], [3.12, 7.67, 7.233], [1.366, 6.71, 5.487], [5.87, 4.32, 10.09], [3.781, 2.863, 17.891], [1.784, 9.845, 23.532], [1.785, 6.347, 23.536], [5.717, 3.672, 14.151], [9.908, 4.742, 19.386], [1.782, 2.844, 23.532], [9.112, 4.155, 16.234], [0.403, 6.502, 19.851], [4.405, 1.218, 19.265], [4.454, 5.823, 14.921], [0.099, 3.229, 15.082], [2.294, 4.343, 19.286], [1.617, 2.745, 13.122], [4.189, 4.597, 21.522], [2.522, 0.594, 19.116], [9.439, 4.602, 21.521], [2.935, 8.095, 23.108], [5.099, 9.865, 19.866], [10.085, 0.209, 17.378], [9.442, 8.095, 21.523], [6.573, 10.393, 11.623], [2.932, 1.095, 23.105], [6.71, 1.098, 21.719], [7.942, 7.851, 15.955], [0.349, 9.845, 22.002], [5.6, 6.346, 22.007], [4.317, 4.467, 19.293], [6.261, 9.393, 18.277], [9.436, 1.101, 21.52], [1.464, 4.597, 21.718], [9.475, 9.849, 23.47], [9.473, 2.849, 23.472], [5.479, 6.078, 19.699], [9.477, 6.347, 23.478], [5.356, 1.738, 15.761], [6.454, 7.555, 17.412], [9.46, 8.115, 19.437], [6.992, 5.766, 18.251], [6.714, 4.598, 21.716], [9.572, 8.071, 17.338], [3.026, 5.617, 17.26], [0.124, 2.811, 19.794], [4.185, 1.096, 21.522], [7.036, 6.346, 23.535], [4.226, 9.848, 23.48], [0.252, 4.639, 17.449], [1.65, 1.874, 15.248], [8.181, 1.097, 23.104], [0.354, 9.652, 19.818], [4.226, 6.344, 23.476], [8.185, 8.096, 23.106], [1.469, 8.096, 21.716], [2.932, 4.594, 23.106], [7.033, 2.849, 23.533], [6.716, 8.095, 21.718], [5.596, 2.848, 22.006], [7.035, 9.845, 23.533], [4.769, 3.647, 15.912], [8.362, 4.14, 18.241], [5.597, 9.846, 22.007], [5.307, 2.885, 19.952], [2.898, 0.318, 15.488], [0.346, 2.847, 22.003], [4.814, 7.247, 12.058], [8.183, 4.597, 23.106], [1.46, 1.096, 21.716], [0.618, 1.036, 18.947], [0.348, 6.348, 22.006], [5.598, 4.525, 17.51], [5.152, 7.581, 13.946], [4.191, 8.102, 21.525], [4.223, 2.846, 23.474], [9.071, 7.046, 12.769], [0.32, 8.775, 12.713], [9.423, 5.191, 14.266], [6.186, 0.981, 18.14], [7.06, 7.392, 14.187], [2.76, 8.513, 19.473], [3.565, 8.155, 15.235], [9.448, 8.66, 14.881], [4.075, 9.703, 11.395], [0.526, 4.561, 13.808], [2.021, 3.863, 17.596], [1.868, 4.544, 9.748], [1.73, 8.806, 16.784], [2.911, 6.358, 15.648], [10.48, 9.352, 16.32], [4.21, 9.45, 17.455], [6.866, 1.175, 16.431], [7.181, 9.805, 16.347], [1.113, 8.955, 10.998], [0.822, 0.515, 12.008], [8.037, 2.493, 16.077], [8.437, 6.343, 19.499]]}, "run_times": ["melt and quench of 2 cells with the learned potential PET-MAD, 64 runs (166 atoms): 2,059 to 6,243 s each on 4 vCPUs (AMD EPYC, Intel Xeon).", "r²SCAN relaxation, 128 runs (166 atoms): 95 to 902 s each on 16 vCPUs (AMD EPYC, Intel Xeon).", "HSE06 single point, 4 runs (166 atoms): 474 to 616 s each on 16 vCPUs (AMD EPYC)."]}